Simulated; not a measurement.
{"formula": "Y2BiFeO7", "space_group": "Imma", "property": "magnetic ordering temperature, exchange couplings and magnons", "method": {"name": "r²SCAN linear response, with a classical Monte Carlo", "program": "The DFT code and UppASD 6.0.2", "known_error": "On insulators it came within a fifth of the measured ordering temperature for 10 of 16 in our first test, but within a quarter for only 3 of 11 in a second, where it gave 0.5 to 5 times the measured one."}, "notes": ["The spins are turned slightly, with all the electrons free to relax, and the energy is mapped on E = −Σ J e·e over pairs of unit vectors, so a positive J favours parallel spins.", "The magnons are from linear spin-wave theory without anisotropy.", "The response is on a k-mesh of 125 points, with 232 empty bands and a smearing of 0.05 eV.", "The response leaves out the U with which the crystal was relaxed.", "The Curie–Weiss temperature is much rougher than an ordering temperature, and can have the wrong sign where couplings compete.", "A coupling's neighbours are the number of such pairs that an atom of its first site has, on average.", "With the same couplings, quantum spins S would have mean-field and Curie–Weiss temperatures (S + 1)/S times as large as these classical ones.", "For Cr, Mn, Fe and Ni, r²SCAN's couplings are about 1.1 to 1.7 times too strong (judging by Alaei et al., arXiv:2504.15764). Classical spins order too low, which partly hides that in the temperature.", "The values leave out spin–orbit coupling.", "The remaining notes are on the crystal's structure and ground state.", "In our tests on oxides, the gap in r²SCAN with a U missed measured ones by 0.5 eV on average, and was about as often too wide as too narrow.", "r²SCAN+U can choose the wrong magnetic order, or give one to a crystal that really has none."], "values": {"neel_temperature_K": 192, "mean_field_temperature_K": 371, "curie_weiss_temperature_K": -340, "model_keeps_the_order": true, "magnon_bandwidth_meV": 42, "fastest_magnon_speed_km_per_s": 21, "slowest_magnon_speed_km_per_s": 9.6, "mean_spins_with_what_they_induce_μB": {"Fe": 4.84}, "chief_couplings": [{"pair": "Fe–Fe", "distance_Å": 3.65, "neighbours": 2, "spins": "opposed", "J_meV": -37.8}, {"pair": "Fe–Fe", "distance_Å": 6.38, "neighbours": 4, "spins": "opposed", "J_meV": -3.7}, {"pair": "Fe–Fe", "distance_Å": 7.29, "neighbours": 2, "spins": "parallel", "J_meV": 2.0}]}, "structure": {"cell": {"a": 7.291, "b": 7.432, "c": 10.373}, "sites": [["Y", "4a", 0, 0, 0], ["Y", "4c", 0.25, 0.25, 0.25], ["Bi", "4b", 0, 0, 0.5], ["Fe", "4d", 0.25, 0.25, 0.75], ["O", "4e", 0, 0.25, 0.1243], ["O", "4e", 0, 0.25, 0.4034], ["O", "4e", 0, 0.25, 0.8293], ["O", "16j", 0.2165, 0.0379, 0.6265]], "relaxed_in": "r²SCAN+U (U = 2.5 eV on Fe)", "starting_structure": "a guess, made by putting other elements into another crystal's structure, and relaxing or resizing it with learned potentials"}, "ground_state": {"method": "r²SCAN+U", "program": "dft", "energy_above_hull_meV_per_atom": 20, "magnetic_order": "antiferromagnetic"}, "notes_on_the_results": {"notes": ["In this calculation it is an insulator.", "All of one atom's couplings add up to: Fe +95.8 meV. In such a sum each counts as positive where it favours this order. The model fades them out between 7 and 14 Å, and each sum is of the faded ones, though the chief couplings are given whole. In the model, parallel spins lie 92 meV per spin above this order, with the structure held.", "In the model this order is stable against every small turn, so no spiral, canting or other order lies lower."]}, "run_times": {"this_property": ["r²SCAN single point (22 atoms, 72 k-points, spin-polarised, light settings): 11 s on 16 vCPUs (AMD EPYC).", "r²SCAN single point with exchange couplings (22 atoms, 5×5×5 k-mesh, spin-polarised): 6.6 min on 16 vCPUs (AMD EPYC).", "UppASD, classical Heisenberg Monte Carlo temperature scan with the model's ground state and spin waves (2 spins and 82 couplings per cell, supercells of some thousands of spins): 29 s on 16 vCPUs (AMD EPYC).", "Together these used 1.9 vCPU-hours."]}}